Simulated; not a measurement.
{"formula": "TlAg2SbCl6", "space_group": "R-3", "property": "electric field gradients and quadrupole couplings", "method": {"name": "r²SCAN+rVV10", "program": "dft", "known_error": "In our tests on 74 crystals, 83 quadrupole couplings of various elements lay typically 10% from the measured ones, and within 25% four times in five, though small ones can be far off."}, "notes": ["The gradients are for atoms at rest. Vzz is the tensor's principal value of largest size. A coupling is the size of eQVzz/h, for the isotope's tabulated quadrupole moment Q (Stone, IAEA, INDC(NDS)-0833, 2021).", "Spin–orbit coupling is left out, which can move the gradients at and beside Tl and Sb. In our tests it moved some heavy elements' by next to nothing, and Bi's in Bi₂Se₃ by over half.", "We haven't compared a gradient at Tl with measurement, so the known error doesn't cover it.", "The remaining notes are on the crystal's structure and ground state.", "r²SCAN+rVV10 puts Cu's and Ag's filled d levels too high, so such a compound's gap is typically 1 to 2 eV too narrow, and can close.", "With spin–orbit coupling a gap in r²SCAN+rVV10 is usually too narrow, so it needn't be nearer the real one than the gap without."], "structure": {"cell": {"a": 7.04, "c": 19.49}, "sites": [["Tl", "3a", 0, 0, 0], ["Ag", "6c", 0, 0, 0.3207], ["Sb", "3b", 0, 0, 0.5], ["Cl", "18f", 0.0134, 0.3868, 0.0846]], "relaxed_in": "r²SCAN+rVV10", "starting_structure": "a calculated one from the Alexandria database"}, "values": {"sites": {"Tl": {"Vzz_1e21_V_per_m2": 2.53, "asymmetry": 0.0}, "Ag": {"Vzz_1e21_V_per_m2": -0.51, "asymmetry": 0.0}, "Sb": {"Vzz_1e21_V_per_m2": -0.013, "asymmetry": 0.0, "isotope": "121Sb", "quadrupole_coupling_size_MHz": 0.175, "highest_NQR_line_MHz": 0.053}, "Cl": {"Vzz_1e21_V_per_m2": 11.2, "asymmetry": 0.12, "Vzz_axis": "towards a neighbouring Sb", "isotope": "35Cl", "quadrupole_coupling_size_MHz": 22.2, "highest_NQR_line_MHz": 11.1}}}, "ground_state": {"method": "r²SCAN+rVV10", "program": "dft", "energy_above_hull_meV_per_atom": 66, "magnetic_order": "none"}, "notes_on_the_results": {"notes": ["Among the atoms of Cl, Vzz lies along 3 different directions.", "By Löwdin's projections, Cl's p orbital along the axis of Vzz holds 1.69 electrons, and the two across it 1.90 each on average. These counts move charge from anions to cations, so they compare only between sites with like neighbours, and to about 0.03 electron. In our tests such counts followed large changes of a gradient, but not always those of about 10%.", "The remaining notes are on the crystal's structure and ground state.", "The crystal's relaxation began in space group R3 with 10 atoms in the primitive cell, and ended within 0.03 Å of the higher symmetry of space group R-3."]}, "run_times": {"this_property": ["r²SCAN+rVV10 single point with electric field gradients (10 atoms, 162 k-points): 48 s on 4 vCPUs (Intel Xeon).", "r²SCAN+rVV10 single point (10 atoms, 162 k-points): 61 s on 4 vCPUs (Intel Xeon).", "Together these used 7.3 vCPU-minutes."]}}